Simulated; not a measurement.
{"formula": "Mn2Pd6Pt", "space_group": "C2/m", "property": "magnetic moments under pressure", "method": {"name": "r²SCAN, from cells of slightly less and more volume with the shape and atoms relaxed, at 0 K", "program": "dft", "known_error": "In our tests of r²SCAN on three strongly magnetic metals, the net moment's fall with pressure was within 12% of the measured one in two of them, but three times too small in YFe₂, and in 29 crystals whose d ln m/d ln V was 1 or more, another meta-GGA found no magnetic order in half, and typically differed by a factor of two in the rest."}, "notes": ["The values leave out spin–orbit coupling.", "The remaining notes are on the crystal's structure and ground state.", "r²SCAN can give a metal moments that are too large, or that the real one lacks, and can choose the wrong order."], "structure": {"cell": {"a": 11.748, "b": 3.848, "c": 6.246, "beta": 108.34}, "sites": [["Mn", "4i", 0.443, 0, 0.6714], ["Pd", "4i", 0.1074, 0, 0.6633], ["Pd", "4i", 0.2207, 0, 0.3359], ["Pd", "4i", 0.3333, 0, 0.9982], ["Pt", "2a", 0, 0, 0]], "relaxed_in": "r²SCAN", "starting_structure": "a calculated one from the Alexandria database"}, "values": {"log_moment_slope_with_log_volume": 0.33, "hydrostatic_bulk_modulus_GPa": 170}, "ground_state": {"method": "r²SCAN", "program": "dft", "energy_above_hull_meV_per_atom": 12, "magnetic_order": "antiferromagnetic"}, "notes_on_the_results": {"notes": ["With 2% less and more volume (steps of 0.02 in ln V), and the shape and atoms relaxed, in the same magnetic order, the pressure changes by +3.57 and −3.21 GPa, which is a bulk modulus of 170 GPa. Each 1% of volume changes a by 0.33%, b by 0.31% and c by 0.36%, and the angles too.", "The integral of the spin density's size, which is 1.05 μB per atom, changes by −0.66% when squeezed and by +0.64% when stretched, so d ln m/d ln V is 0.33."]}, "run_times": {"this_property": ["r²SCAN relaxation in a fixed cell, 7 runs (18 atoms, 432 k-points, spin-polarised): from 72 s to 88 s (both of those: 3 steps) on 16 vCPUs, summing to 9.1 min."]}}